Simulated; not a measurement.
{"material": "amorphous Ti₀.₇Sc₀.₃O₁.₈₅ on In₂AsP", "family": "amorphous insulators on silicon, germanium and other cubic channels", "design": {"channel": "In2AsP", "host": "Ti", "guest": "Sc", "share": 0.3, "nitrogen": 0}, "what": "one cell of amorphous Ti₀.₇Sc₀.₃O₁.₈₅", "formula": "Sc12Ti28O74", "method": "Quenched from the melt with the learned potential PET-MAD, which also gave the vibrations, and relaxed with its cell in r²SCAN (our DFT code). The gap with vibrations is from one snapshot, so its difference from the gap at rest is noisy. A gap is at Γ. It passes over one filled level for every 20 anions, and up to as many empty ones that are spread over fewer than ten atoms. The number of empty levels that are passed over is 0 in r²SCAN, 0 in HSE06, and in dielectric-dependent PBE0 0 at rest and 1 in the snapshot. So those four gaps may not all end on the same level. With no empty level passed over in each, and the same filled ones, the gaps would be 3.33, 4.55, 4.85 and 4.57 eV. Our DFT code is version 0.2.0, and VASP is version 6.6.1, in our patched build r10. PET-MAD gives forces in two ways, as the gradient of its energy and by a quicker direct prediction, which needn't agree with it. This cell was quenched with the gradient, and the glasses in the method's own check against measurements with the direct forces. The optical permittivity is from r²SCAN in VASP.", "check_against_measurements": {"summary": "This method failed its check, against internal photoemission from one group on 12 channels and photoemission from seven groups on silicon. Between channels, a change in the insulator's conduction edge over the channel's valence edge was 0.68 eV off (root mean square), where 0.5 was allowed and predicting no change gives 0.70. A change of insulator was 0.69 eV off for electrons, against 0.64, and 0.87 for holes, against 0.92. Without silica, both were about twice as far off as predicting no change. Against internal photoemission, the conduction edges of insulators other than silica lay 0.5 eV too low on silicon, on average, and 0.5 eV too high on germanium. Barriers for holes were 0.7 eV too high on average, and Al₂O₃'s and HfO₂'s on silicon 0.9 to 2.3 eV too high. Nine of the alloy channels weren't compared, SiGe among them. The channel's gap, which the barrier for electrons subtracts, is unchecked, as are the density, the permittivity and the bonds.", "properties": {}}, "caveats": ["By our own rule, a cell is partly crystallised if its cations' strongest Bragg peak is over half a perfect crystal's. Glassy ones have 0.15 to 0.4 of it, and some lie between.", "The hybrid's gaps of these glasses can miss those of real films by about 2 eV either way. Silica's is 9.9 eV against a measured 8.9 (Afanas'ev and Stesmans, 2000)."], "quench_ps": 14.4, "partly_crystallised": false, "density_g_cm3": 3.684, "optical_permittivity_zz": 4.938, "gap_ev": {"r2scan": 3.329, "hse06": 4.548, "dielectric_dependent_pbe0": 4.851, "dielectric_dependent_pbe0_with_vibrations": 4.661}, "cations": {"Sc": {"anions_around": 6.417, "median_bond_angstrom": 2.141}, "Ti": {"anions_around": 5.571, "median_bond_angstrom": 1.928}}, "largest_force_left_ev_angstrom": 0.053, "structure_from_learned_potential": {"lattice_angstrom": [[11.141, 0.0, 0.0], [0.0, 11.141, 0.0], [0.0, 0.0, 11.141]], "sites_fractional": [["Ti", 0.51, 0.3492, 0.184], ["Sc", 0.1103, 0.9796, 0.3225], ["Sc", 0.5015, 0.327, 0.8732], ["Sc", 0.2991, 0.5118, 0.1127], ["Ti", 0.8195, 0.7482, 0.2408], ["O", 0.6227, 0.1872, 0.5682], ["O", 0.1167, 0.1263, 0.457], ["O", 0.1598, 0.9634, 0.6693], ["Ti", 0.8849, 0.9733, 0.1128], ["O", 0.4344, 0.3474, 0.0362], ["O", 0.5565, 0.878, 0.5904], ["O", 0.9896, 0.9367, 0.4596], ["Ti", 0.8188, 0.2292, 0.2397], ["O", 0.4269, 0.522, 0.5031], ["O", 0.483, 0.1654, 0.2205], ["O", 0.1886, 0.3483, 0.7926], ["O", 0.7097, 0.128, 0.348], ["O", 0.6914, 0.3282, 0.1738], ["O", 0.7721, 0.5594, 0.2764], ["Sc", 0.9082, 0.7967, 0.5431], ["O", 0.0534, 0.5915, 0.8908], ["Ti", 0.6473, 0.6374, 0.8752], ["Sc", 0.9083, 0.6548, 0.9943], ["Ti", 0.3852, 0.3847, 0.415], ["O", 0.8602, 0.4568, 0.0362], ["O", 0.6765, 0.0008, 0.8023], ["Ti", 0.3275, 0.6592, 0.5513], ["O", 0.9563, 0.3214, 0.206], ["O", 0.4962, 0.0076, 0.4112], ["Sc", 0.0251, 0.2743, 0.391], ["O", 0.2292, 0.7791, 0.8462], ["Ti", 0.5772, 0.8666, 0.7468], ["Ti", 0.0337, 0.3066, 0.7319], ["O", 0.3347, 0.8, 0.6285], ["O", 0.4638, 0.8817, 0.1626], ["O", 0.8416, 0.9178, 0.267], ["O", 0.1622, 0.5477, 0.2234], ["Ti", 0.6071, 0.7869, 0.4419], ["O", 0.1395, 0.7941, 0.2818], ["Ti", 0.3836, 0.9269, 0.5214], ["O", 0.381, 0.0509, 0.6322], ["Ti", 0.3737, 0.6991, 0.8242], ["O", 0.7939, 0.1249, 0.1097], ["Ti", 0.1876, 0.5036, 0.8415], ["Ti", 0.5427, 0.1576, 0.3822], ["O", 0.8344, 0.8211, 0.0744], ["O", 0.7015, 0.4269, 0.5606], ["O", 0.0297, 0.3328, 0.5626], ["O", 0.8576, 0.0164, 0.9392], ["Ti", 0.0672, 0.6451, 0.2949], ["Ti", 0.8284, 0.021, 0.4124], ["O", 0.4375, 0.8842, 0.8264], ["O", 0.2626, 0.9327, 0.4179], ["O", 0.3603, 0.4026, 0.2509], ["O", 0.9051, 0.7151, 0.3805], ["O", 0.9655, 0.3193, 0.8935], ["Ti", 0.0265, 0.3438, 0.0466], ["O", 0.1431, 0.991, 0.8971], ["O", 0.4426, 0.1715, 0.8039], ["O", 0.4018, 0.2288, 0.4839], ["O", 0.8381, 0.324, 0.4101], ["O", 0.1555, 0.4341, 0.0159], ["O", 0.3226, 0.5675, 0.925], ["O", 0.5581, 0.5121, 0.1544], ["O", 0.8253, 0.5797, 0.8358], ["O", 0.5302, 0.6768, 0.732], ["O", 0.4782, 0.3612, 0.6864], ["O", 0.6505, 0.6491, 0.4997], ["Ti", 0.9648, 0.6287, 0.7389], ["Ti", 0.7738, 0.2716, 0.5613], ["Ti", 0.4715, 0.2024, 0.6376], ["O", 0.955, 0.6587, 0.1686], ["O", 0.674, 0.2578, 0.9066], ["O", 0.619, 0.479, 0.8333], ["O", 0.7171, 0.781, 0.8032], ["O", 0.109, 0.2002, 0.0612], ["O", 0.9393, 0.1198, 0.3066], ["Sc", 0.798, 0.3947, 0.8638], ["Ti", 0.8324, 0.9092, 0.8174], ["Ti", 0.1028, 0.8589, 0.7854], ["Ti", 0.1717, 0.0536, 0.0471], ["O", 0.3358, 0.0698, 0.9912], ["O", 0.5092, 0.6977, 0.9499], ["O", 0.432, 0.7653, 0.4231], ["O", 0.6515, 0.7621, 0.2755], ["O", 0.5749, 0.0491, 0.0259], ["O", 0.0006, 0.5041, 0.406], ["O", 0.8734, 0.1246, 0.5392], ["O", 0.301, 0.5865, 0.7067], ["O", 0.9161, 0.9379, 0.6861], ["O", 0.7535, 0.8866, 0.4793], ["Ti", 0.1117, 0.4807, 0.5203], ["Sc", 0.5653, 0.5154, 0.63], ["Sc", 0.322, 0.8206, 0.2704], ["Ti", 0.0435, 0.0538, 0.585], ["O", 0.9525, 0.7919, 0.8642], ["O", 0.071, 0.5078, 0.6903], ["O", 0.1889, 0.6321, 0.4751], ["O", 0.2632, 0.0036, 0.1924], ["O", 0.3667, 0.6696, 0.1759], ["O", 0.0506, 0.7495, 0.6619], ["O", 0.0457, 0.1527, 0.7199], ["Sc", 0.8117, 0.5293, 0.4524], ["Sc", 0.5341, 0.7051, 0.1312], ["O", 0.7108, 0.635, 0.038], ["O", 0.0445, 0.9715, 0.1324], ["Sc", 0.3217, 0.0261, 0.8082], ["Ti", 0.7285, 0.4907, 0.1419], ["Ti", 0.6996, 0.1016, 0.9493], ["Ti", 0.4327, 0.0351, 0.1218], ["O", 0.8693, 0.6235, 0.6031], ["O", 0.2149, 0.3826, 0.4408], ["O", 0.5424, 0.3378, 0.3585], ["O", 0.8446, 0.3144, 0.7048]]}, "structure_after_r2scan": {"lattice_angstrom": [[11.003, -0.034, -0.053], [-0.034, 11.249, -0.002], [-0.053, -0.002, 11.158]], "sites_fractional": [["Ti", 0.5089, 0.3493, 0.1821], ["Sc", 0.1101, 0.9783, 0.3235], ["Sc", 0.5005, 0.3262, 0.8718], ["Sc", 0.2972, 0.5156, 0.1148], ["Ti", 0.82, 0.7507, 0.2394], ["O", 0.622, 0.1886, 0.5673], ["O", 0.1207, 0.1247, 0.4603], ["O", 0.1641, 0.9624, 0.6727], ["Ti", 0.8828, 0.9767, 0.1161], ["O", 0.4357, 0.341, 0.0351], ["O", 0.557, 0.8738, 0.5892], ["O", 0.9908, 0.9379, 0.4623], ["Ti", 0.818, 0.2312, 0.2421], ["O", 0.4228, 0.5189, 0.5036], ["O", 0.4827, 0.1655, 0.2202], ["O", 0.1905, 0.3516, 0.7921], ["O", 0.7087, 0.1275, 0.3491], ["O", 0.6919, 0.3299, 0.1741], ["O", 0.7704, 0.5608, 0.2753], ["Sc", 0.9093, 0.797, 0.5426], ["O", 0.054, 0.5937, 0.889], ["Ti", 0.6478, 0.6367, 0.8719], ["Sc", 0.9088, 0.6575, 0.9936], ["Ti", 0.3825, 0.3833, 0.4132], ["O", 0.8611, 0.4562, 0.0347], ["O", 0.6773, 0.0019, 0.8016], ["Ti", 0.326, 0.6582, 0.5526], ["O", 0.9587, 0.3186, 0.2076], ["O", 0.4945, 0.0079, 0.4111], ["Sc", 0.0296, 0.2691, 0.3914], ["O", 0.23, 0.7788, 0.8486], ["Ti", 0.5787, 0.869, 0.7466], ["Ti", 0.0345, 0.3064, 0.7317], ["O", 0.3333, 0.7986, 0.6267], ["O", 0.466, 0.8815, 0.1619], ["O", 0.842, 0.9183, 0.2689], ["O", 0.1617, 0.5494, 0.2261], ["Ti", 0.6063, 0.7836, 0.4416], ["O", 0.1389, 0.7944, 0.28], ["Ti", 0.3841, 0.9259, 0.5229], ["O", 0.3839, 0.0485, 0.6324], ["Ti", 0.3752, 0.6997, 0.8262], ["O", 0.7933, 0.1261, 0.1105], ["Ti", 0.188, 0.5054, 0.8402], ["Ti", 0.5398, 0.1571, 0.3823], ["O", 0.8331, 0.8239, 0.0767], ["O", 0.7027, 0.4258, 0.5605], ["O", 0.0293, 0.332, 0.5616], ["O", 0.8592, 0.0178, 0.9413], ["Ti", 0.0665, 0.6468, 0.2967], ["Ti", 0.8281, 0.0213, 0.4133], ["O", 0.4383, 0.8847, 0.8251], ["O", 0.262, 0.9302, 0.4177], ["O", 0.3592, 0.4036, 0.2485], ["O", 0.9075, 0.7173, 0.3802], ["O", 0.9663, 0.3197, 0.8929], ["Ti", 0.0266, 0.3435, 0.047], ["O", 0.141, 0.9896, 0.8991], ["O", 0.4399, 0.1722, 0.8024], ["O", 0.3979, 0.2279, 0.4825], ["O", 0.8381, 0.3215, 0.4082], ["O", 0.1546, 0.4352, 0.0167], ["O", 0.3231, 0.5684, 0.9265], ["O", 0.5565, 0.511, 0.1501], ["O", 0.8232, 0.581, 0.8346], ["O", 0.5311, 0.6745, 0.7319], ["O", 0.4773, 0.3595, 0.6849], ["O", 0.6484, 0.6462, 0.499], ["Ti", 0.9647, 0.6279, 0.7368], ["Ti", 0.7759, 0.2708, 0.5599], ["Ti", 0.4695, 0.2024, 0.6363], ["O", 0.9536, 0.6594, 0.1682], ["O", 0.6744, 0.2581, 0.9059], ["O", 0.6177, 0.4781, 0.8336], ["O", 0.7173, 0.7837, 0.8067], ["O", 0.1114, 0.2007, 0.0599], ["O", 0.9395, 0.1182, 0.3077], ["Sc", 0.7977, 0.3949, 0.8634], ["Ti", 0.8343, 0.9113, 0.8197], ["Ti", 0.1029, 0.8594, 0.7891], ["Ti", 0.1722, 0.055, 0.0482], ["O", 0.3366, 0.0679, 0.9908], ["O", 0.5102, 0.6996, 0.949], ["O", 0.4317, 0.7639, 0.4219], ["O", 0.6515, 0.7614, 0.2761], ["O", 0.5758, 0.0491, 0.0249], ["O", 0.9956, 0.5057, 0.4059], ["O", 0.8752, 0.1247, 0.5395], ["O", 0.3, 0.5874, 0.7084], ["O", 0.9195, 0.9395, 0.6888], ["O", 0.7541, 0.8859, 0.4793], ["Ti", 0.1081, 0.4789, 0.5177], ["Sc", 0.5648, 0.5121, 0.6301], ["Sc", 0.3236, 0.8211, 0.2688], ["Ti", 0.0476, 0.053, 0.5879], ["O", 0.9528, 0.7941, 0.8673], ["O", 0.068, 0.5063, 0.6883], ["O", 0.1847, 0.6313, 0.4768], ["O", 0.2652, 0.0043, 0.1931], ["O", 0.3677, 0.6716, 0.1755], ["O", 0.05, 0.7497, 0.6647], ["O", 0.0534, 0.1543, 0.7197], ["Sc", 0.8079, 0.5297, 0.4511], ["Sc", 0.5357, 0.7057, 0.1298], ["O", 0.7127, 0.6348, 0.037], ["O", 0.0444, 0.9744, 0.1349], ["Sc", 0.3216, 0.0265, 0.8078], ["Ti", 0.7291, 0.4918, 0.1402], ["Ti", 0.7007, 0.103, 0.9494], ["Ti", 0.4335, 0.0342, 0.1231], ["O", 0.8683, 0.6253, 0.6005], ["O", 0.2083, 0.38, 0.4324], ["O", 0.5405, 0.3368, 0.3589], ["O", 0.8459, 0.313, 0.7049]]}, "run_times": ["r²SCAN and HSE06 on the channel's crystal in our DFT code (8 atoms): 118 s on 16 vCPUs (AMD EPYC).", "melt and quench of the insulator on the channel with PET-MAD, 10 runs (251 atoms): 640 to 1,370 s each on 16 vCPUs (AMD EPYC, Intel Xeon).", "r²SCAN relaxation of the stack in our DFT code, 10 runs (251 atoms): 369 to 753 s each on 16 vCPUs (AMD EPYC, Intel Xeon).", "melt, quench and vibrations of the glass with PET-MAD, on its energy's gradient, 6 runs (114 atoms): 3,923 to 4,163 s each on 4 vCPUs (AMD EPYC).", "r²SCAN relaxation of the glass in our DFT code, 6 runs (114 atoms): 209 to 2,158 s each on 16 vCPUs (AMD EPYC, Intel Xeon).", "levels of the glass in our DFT code, once with HSE06 and twice with dielectric-dependent PBE0, 6 runs (114 atoms): 312 to 737 s each on 16 vCPUs (AMD EPYC, Intel Xeon)."]}